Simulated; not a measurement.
{"formula": "KGaCl4", "space_group": "Pnna", "property": "large polarons", "method": {"name": "r²SCAN+rVV10, by Fröhlich's model and Feynman's solution of it, from the band masses, the Born charges and the vibrations at Γ, with the response to a field in r²SCAN", "program": "dft", "known_error": "In our tests on six simple semiconductors and halides, the electrons' coupling lay within 20% of the value that follows from measurements in five (listed by Devreese, arXiv:cond-mat/0004497) and was half of it in CuCl (whose measured phonon we took from memory), and holes, edges of d or f bands and compounds of Pb, Bi or Po weren't tested."}, "notes": ["Masses are in electron masses, at the polar phonons' energy from each band edge, and α is the Fröhlich coupling. The model leaves out short-range forces, which can trap a carrier whatever its α.", "The remaining notes are on the crystal's structure and ground state.", "The gap of a halide in r²SCAN+rVV10 is typically 25 to 35% too narrow, by our tests."], "caution": "Some of these results are doubtful; see the notes after them.", "structure": {"cell": {"a": 7.262, "b": 9.621, "c": 9.531}, "sites": [["K", "4d", 0.1804, 0.25, 0.25], ["Ga", "4c", 0.25, 0, 0.6832], ["Cl", "8e", 0.0121, 0.0454, 0.8164], ["Cl", "8e", 0.1663, 0.6768, 0.9459]], "relaxed_in": "r²SCAN+rVV10", "starting_structure": "a measured one from the Crystallography Open Database"}, "values": {"electron_frohlich_coupling": 3.24, "electron_polaron_binding_meV": 77, "electron_polaron_mass_m_e": 1.1, "hole_frohlich_coupling": 7.63, "hole_polaron_binding_meV": null, "hole_polaron_mass_m_e": null, "mean_longitudinal_polar_phonon_meV": 23}, "ground_state": {"method": "r²SCAN+rVV10", "program": "dft", "energy_above_hull_meV_per_atom": 0, "magnetic_order": "none"}, "notes_on_the_results": {"notes": ["ε∞ is 2.56 and ε₀ is 4.54, and 1/ε∞ − 1/ε₀, as a mean over directions, is 0.169. The longitudinal polar modes that screen most lie between 10 and 49 meV. One mean stands for them only roughly.", "Electrons, at Γ: the conductivity mass is 0.56, and α uses ⟨√m⟩² = 0.56. Summed over the polar modes, α is 3.24, and with a mean phonon of 23 meV the length √(ħ/2mω) is 17.3 Å. The polaron is bound by 77.3 meV, and its mass is 1.1.", "Holes, at Γ: the conductivity mass is 2.8, and α uses ⟨√m⟩² = 3.1. Summed over the polar modes, α is 7.63, and with a mean phonon of 23 meV the length √(ħ/2mω) is 7.3 Å. The polaron is bound by 207 meV, and its mass is 160. With the band's anisotropy, the coupling is taken to add to the polaron's mass as α = 8.81 would in a round band. By direction and band, the masses run from about 1.6 to 6.9 or more, so one mass stands for them only roughly. The polaron's binding and mass count as no value, since so strongly coupled a carrier may well trap itself and hop, which a large polaron's model doesn't describe.", "The lowest vibration at Γ, at 15 cm⁻¹, is too near zero to tell whether the crystal would distort.", "The remaining notes are on the crystal's structure and ground state.", "Its volume ends 5% smaller than in the measured structure from which it began, which is beyond the usual error.", "The crystal's relaxation began in space group P2_1/c with 24 atoms in the primitive cell, and ended within 0.03 Å of the higher symmetry of space group Pnna."]}, "run_times": {"this_property": ["r²SCAN+rVV10 finite-difference Γ-point phonons with their ground state (24 atoms, 16 k-points): 2.4 min on 16 vCPUs (AMD EPYC).", "r²SCAN DFPT permittivity and Born charges with their ground state (24 atoms, 16 k-points, further k-points of its own for the field's response): 32 s on 16 vCPUs (AMD EPYC).", "r²SCAN+rVV10 single point with band energies (24 atoms, 16 k-points, bands at 105 k-points): 30 s on 16 vCPUs (AMD EPYC).", "Together these used 55 vCPU-minutes."]}}